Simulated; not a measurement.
{"formula": "BaPd3Sb2", "space_group": "C2/m", "property": "plasma frequency and Fermi velocity", "method": {"name": "r²SCAN", "program": "The DFT code and BoltzTraP2 26.3.1", "known_error": "In our tests on 28 metals, its plasma frequencies missed the measured ones by 13% in the median and were mostly too high, most of all in the magnets Fe and FeSn, at 1.7 and 2.6 times the measured."}, "notes": ["BoltzTraP2 interpolated the bands from 4424 irreducible k-points. The sums over the Fermi surface are at 300 K, without spin–orbit coupling. The plasma frequency is Drude's, unscreened. All electrons are taken to have one mean free path λ, which isn't calculated. Correlations that make electrons heavier are left out."], "structure": {"cell": {"a": 17.491, "b": 4.507, "c": 7.911, "beta": 114.83}, "sites": [["Ba", "4i", 0.1517, 0, 0.0746], ["Pd", "4i", 0.0299, 0, 0.3696], ["Pd", "4i", 0.3092, 0, 0.5437], ["Pd", "4i", 0.4106, 0, 0.3488], ["Sb", "4i", 0.182, 0, 0.6514], ["Sb", "4i", 0.4742, 0, 0.7925]], "relaxed_in": "r²SCAN", "starting_structure": "a calculated one from the Alexandria database"}, "values": {"plasma_frequency_eV": 3.36, "rms_fermi_velocity_1e5_m_per_s": 4.82, "resistivity_times_mean_free_path_1e-16_ohm_m2": 22.1, "lowest_plasma_frequency_eV": 2.01, "highest_plasma_frequency_eV": 4.93, "resistivity_times_mean_free_path_along_best_axis_1e-16_ohm_m2": 10.8, "resistivity_times_mean_free_path_along_worst_axis_1e-16_ohm_m2": 51.6}, "ground_state": {"method": "r²SCAN", "program": "dft", "energy_above_hull_meV_per_atom": 48, "magnetic_order": "none"}, "notes_on_the_results": {"notes": ["The plasma frequency is 4.93 eV along b, 2.36 at 12° from a and 2.01 at 12° from the normal to the ab plane, with a root mean square of 3.36. On their own k-mesh, these sums have 0.44 states per eV and atom at the Fermi level.", "The resistivity times λ is 10.8 × 10⁻¹⁶ Ω m² along b, 41.7 at 7° from the normal to the bc plane and 51.6 at 7° from c, with a harmonic mean of 22.1."]}, "run_times": {"this_property": ["r²SCAN single point with band energies, 12 runs (12 atoms, 160 k-points): from 17 s (bands at 72 k-points) to 50 s (bands at 884 k-points) on 16 vCPUs (AMD EPYC), summing to 8.4 min.", "BoltzTraP2, band interpolation and Boltzmann transport, 3 runs (12 atoms, 7 bands): from 3 s (72 irreducible k-points) to 11 s (1,566 irreducible k-points) on 4 vCPUs (AMD EPYC), summing to 18 s.", "BoltzTraP2, band interpolation and Boltzmann transport (12 atoms, 7 bands, 4,424 irreducible k-points): 86 s on 32 vCPUs (AMD EPYC).", "Together these used 3.0 vCPU-hours."]}}